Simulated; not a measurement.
{"formula": "Li3Ni2CoO6", "space_group": "C2/m", "property": "magnetic ground state among collinear orders", "method": {"name": "r²SCAN+U (U = 2.4 eV on Ni and 2.3 eV on Co)", "program": "dft", "known_error": "On oxides and halides with a U in our tests, it told rightly whether a magnet has a net moment or is an antiferromagnet in 158 of 184, missed measured ordered moments by 0.3 μB on average, and gave an order to 10 of 11 that really have none. Its competing phases and elements may have used any of our builds. Put on one zero, their energies agreed within 0.13 meV per atom in nine of ten, but about one magnetic run in fifty ended in another state."}, "notes": ["The moments are spins alone, and a site's is that within a sphere whose radius is about 0.4 of its atom's shortest bond.", "A label such as O1 counts that element's sites, in the structure's order.", "In our tests on oxides, the gap in r²SCAN with a U missed measured ones by 0.5 eV on average, and was about as often too wide as too narrow."], "caution": "Some of these results are doubtful; see the notes after them.", "structure": {"cell": {"a": 12.913, "b": 2.787, "c": 5.667, "beta": 103.15}, "sites": [["Li", "2a", 0, 0, 0], ["Li", "4i", 0.3411, 0, 0.6745], ["Ni", "4i", 0.3368, 0, 0.1644], ["Co", "2c", 0, 0, 0.5], ["O", "4i", 0.1536, 0, 0.6019], ["O", "4i", 0.1693, 0, 0.066], ["O", "4i", 0.4986, 0, 0.7296]], "relaxed_in": "r²SCAN+U (U = 2.4 eV on Ni and 2.3 eV on Co)", "starting_structure": "a calculated one from the Materials Project"}, "values": {"magnetic_order": "antiferromagnetic", "kind_of_order_is_decided_in_this_method": true, "net_moment_μB_per_formula_unit": 0.0, "site_moments_μB": {"Ni": [0.99, -0.99], "Co": [0.05, -0.05], "O1": [0.07, -0.07], "O2": [0.16, -0.16], "O3": [0.09, -0.09]}, "list_of_orders": [{"order": "the ground state's order (spins opposed in none of the Ni–Ni pairs at 2.79 Å, all at 2.92 Å, none at 4.99 Å, all at 5.03 Å and all at 6.61 Å)", "energy_meV_per_magnetic_atom": -3.9}, {"order": "spins opposed in none of the Ni–Ni pairs at 2.79 Å, all at 2.92 Å, half at 4.99 Å, none at 5.03 Å and none at 6.61 Å", "energy_meV_per_magnetic_atom": -1.2}, {"order": "parallel spins", "energy_meV_per_magnetic_atom": 0}, {"order": "spins opposed in none of the Ni–Ni pairs at 2.79 Å, all at 2.92 Å, half at 4.99 Å, none at 5.03 Å and all at 6.61 Å", "energy_meV_per_magnetic_atom": 0.1}, {"order": "spins opposed in all of the Ni–Ni pairs at 2.79 Å, half at 2.92 Å, all at 4.99 Å, half at 5.03 Å and half at 6.61 Å", "energy_meV_per_magnetic_atom": 2.8}]}, "ground_state": {"method": "r²SCAN+U", "program": "dft", "energy_above_hull_meV_per_atom": 14}, "notes_on_the_results": {"notes": ["By their coarse meshes of k-points, the list's energies can be several meV off.", "Spins are parallel out to 2.79 Å, and opposed in all of the Ni–Ni pairs at 2.92 Å. The spins form alternating (101) layers, 2.3 Å apart.", "This is the lowest state found from 18 collinear starts. The list's distances and energies, per Ni, are from rougher runs with fewer k-points, on the structure relaxed from parallel spins. With the two compared states relaxed and with the full k-points, this state lies 4.0 meV per Ni below parallel spins. The list leaves out further states, from +1.0 up.", "The electrons with a U may settle in several states, and this is the lowest that a search found in this cell. A run that starts from free atoms' orbitals, with high parallel spins, ends instead in a metal with moments of 2.8 μB. That lies 96 meV per atom above the lowest state that a search of the orbitals finds, with both on a starting guess that a learned potential had relaxed and DFT hadn't."]}}